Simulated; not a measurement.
{"property": "core-level binding energies and their shifts (XPS)", "surface": "bare NiSi(010), in the setting Pnma, whose b is the shortest axis", "species": "EtSH (ethanethiol), adsorbed whole. Its S is bonded to 1 Ni of the surface.", "structure_from": "r²SCAN+rVV10 in our DFT code relaxed it, after a search with a learned potential. It's the lowest structure found in which the adsorbate stays whole, but the search also met a lower product of a reaction. In that functional it lies at -1.20 eV from the clean slab and the free adsorbate.", "series": ["Core levels after adsorption of H2S and the thiols, RSH, on bare NiSi(010), in the setting Pnma, whose b is the shortest axis, changing the group R", "Core levels after adsorption of ethyl compounds, EtX, on bare NiSi(010), in the setting Pnma, whose b is the shortest axis, changing the head group X", "Core levels after adsorption of EtSH on bare silicides and aluminides, changing the compound"], "slab": "The slab was cut from the bulk crystal, with 5 atomic layers. The lowest 2 are held at the bulk's places. Here its cell has 40 Ni, 40 Si, 2 C, S and 6 H in all, on 1.13 nm², which makes 0.89 of the added species per nm². This five-layer slab takes a (1×2) distortion of up to 0.5 Å, which is calculated and not a measured one, and an adsorbate can change it. The clean face is metastable, as a rearranged form of a slab of 80 atoms lies about 0.1 eV lower in r²SCAN+rVV10.", "definition": "A binding energy is the energy that takes one electron out of that atom's core shell, with the other electrons relaxed and the nuclei held, as in the main line of an X-ray photoelectron spectrum (XPS). It counts from the Fermi level. For a shift from a gas, the clean face's work function is added. A shift is this line less the other, so that a positive one is a higher binding energy. Its initial-state part is the change in the depth of the shell's Kohn–Sham level without a hole, and its final-state part is the rest, which is negative where the hole is better screened. Satellites, multiplets and vibrations are left out.", "method": "Plane-wave PAW DFT in VASP 6.6.1, in r²SCAN, RPBE and PBEsol, all on that one structure, with a cutoff of 450 eV, real-space projectors, Gaussian smearing of 0.15 eV, a shifted 3×3 mesh, and the Coulomb kernel cut off across the vacuum. The PAW files are Ni, Si_GW, C, S_GW and H. Each energy is the difference of two self-consistent total energies, with and without the hole (ΔSCF). The hole is spherical and has no spin, and the rest of the core is frozen. The runs have no spin. The electron goes to the Fermi level. Our own classical correction, for a charge and its mirror image with the calculated dipole, takes out the repulsion of the hole's periodic images. Charges are Bader's, from critic2, and count the hole's own. They're only a rough guide to a shift, since a hole makes its atom's basin swell, and the border between two atoms of one element moves easily. So a species' gain of Bader electrons overstates what the hole draws from the slab, most of all where its atom is bonded to the surface. A bond here is a distance within about 0.4 Å of the sum of two covalent radii.", "scale": "The calculation gives only differences, so each functional is made to match one measured line of each element, which no shift depends on: S 2p3/2 at 170.2 eV in H2S gas (as given by Jolly, 1980); C 1s at 290.84 eV in CH4 gas (as given by Wang and Chong, 2025); Ni 2p3/2 at 852.8 eV from the Fermi level in NiAl (as given by Hsu et al., 1988); Si 2p3/2 at 107.1 eV in SiH4 gas (our estimate from the 107.3 eV that Ozaki et al., 2016 give for Si 2p, which we take for the doublet's centre).", "known_errors": "Our lab check was on faces of metals, clean and with atoms or small molecules. r²SCAN missed 19 measured shifts of the substrate's own top atoms by 0.07 eV on average, or 20% of their mean size (RPBE by 0.06 eV and PBEsol by 0.06 eV), and by 0.1 at most, and had the right sign in 15 of the 15 of 0.2 eV or more. It missed 34 binding energies by 0.20 eV on average, or 0.05% (RPBE by 0.26 eV and PBEsol by 0.27 eV), and by 0.7 at most. In a change of those from one species or surface to another it missed by 0.29 eV, or 23% of the changes' mean size. That met our own marks. It had no case like this one, with such a species on this sort of substrate, so these values' errors may be larger. The scale of Ni is set in a metallic crystal, and carries over to other materials less well. On such scales r²SCAN's binding energies of gases were off from measurements by -0.1 to +0.1 eV for Sn, -1.2 to -0.3 eV for Ti, -1.1 to -0.3 eV for Cr, +0.3 to +0.4 eV for Fe and +0.2 to +0.9 eV for Co (at most 0.3%), and no other element was tested. A distance between such a line and another element's has that error too, and shifts between like compounds should be surer. On the molecules by which we chose the PAW files, r²SCAN's shifts differed on average from those of all-electron PySCF, whose whole core relaxes, by 0.29 eV for S (6%; 6 molecules; 0.05 eV in the final-state part alone), 0.05 eV for C (1%; 10 molecules; 0.03 eV in the final-state part alone), 0.08 eV for Ni (8%; 3 molecules; 0.23 eV in the final-state part alone) and 0.18 eV for Si (7%; 6 molecules; 0.11 eV in the final-state part alone). In tests on Al, Cu or Ru, a line moved by 0.02 eV on average and 0.07 at most with the holes twice as far apart, at the same coverage (6 holes, in PBEsol); by 0.01 eV on average and 0.02 at most with a finer k-mesh (6 holes, in PBEsol); by 0.04 eV on average and 0.14 at most with a cutoff of 600 eV and exact projectors (6 holes, in r²SCAN). At the top of a tall species the holes' distance moved one by 0.11 eV. No thicker slab of a metal was tested. No shift of a surface species from a free molecule was checked against measurements, and such a one also has the error of the face's vacuum level. The lines are for this coverage, and include the field of the species in the other cells. In three PBEsol tests outside metals, a quarter of the coverage moved a line by 0.14 to 0.37 eV, or 14 to 27% of the species' change to the vacuum level. A line also depends on its structure: bonds 0.02 Å shorter moved one molecule's Hf 4f by 0.22 eV.", "substrate": {"about": "Its own lines are of a hole in a supercell of 96 atoms of the bulk crystal, at the slab's calculated lattice. The scales' crystals have lattices of their own, so even a pure metal's line can differ a little from the one that sets its scale.", "binding_energy_eV": {"Ni 2p3/2": {"r²SCAN": 853.74, "RPBE": 853.68, "PBEsol": 853.66}, "Si 2p3/2": {"r²SCAN": 99.57, "RPBE": 99.68, "PBEsol": 99.77}}, "clean_face's_work_function_eV": {"r²SCAN": 4.72, "RPBE": 4.54, "PBEsol": 4.73}, "work_function_with_the_species_in_r²SCAN_eV": 3.88}, "lines": [{"line": "S 2p3/2", "atom": "S1", "which_is": "S in EtSH, bonded to H and C, and to Ni of the surface", "atoms_like_it_with_itself": 1, "bond_lengths_ang": {"H": [1.35], "C": [1.83], "surface Ni": [2.25]}, "height_over_the_clean_face's_outermost_heavy_atom_ang": 2.3, "binding_energy_eV": {"r²SCAN": 163.74, "RPBE": 163.73, "PBEsol": 163.71}, "shifts": [{"from": "free EtSH's S bonded to H and C", "eV": {"r²SCAN": -0.71, "RPBE": -0.89, "PBEsol": -0.78}, "initial-state_part_in_r²SCAN_eV": 1.99, "final-state_part_in_r²SCAN_eV": -2.7}], "in_r²SCAN": {"bader_charge_without_and_with_the_hole_e": [0.03, -0.11], "species'_gain_of_bader_electrons_with_the_hole": 0.56, "correction_for_the_hole's_images_already_included_eV": -0.04}}, {"line": "C 1s", "atom": "C2", "which_is": "C in EtSH, bonded to 2 H, C and S", "atoms_like_it_with_itself": 1, "bond_lengths_ang": {"H": [1.09, 1.09], "C": [1.51], "S": [1.83]}, "height_over_the_clean_face's_outermost_heavy_atom_ang": 3.5, "binding_energy_eV": {"r²SCAN": 285.55, "RPBE": 285.52, "PBEsol": 285.52}, "shifts": [{"from": "free EtSH's C bonded to 2 H, C and S", "eV": {"r²SCAN": -1.27, "RPBE": -1.41, "PBEsol": -1.33}, "initial-state_part_in_r²SCAN_eV": 1.06, "final-state_part_in_r²SCAN_eV": -2.33}], "in_r²SCAN": {"bader_charge_without_and_with_the_hole_e": [-0.05, -1.08], "species'_gain_of_bader_electrons_with_the_hole": 0.54, "correction_for_the_hole's_images_already_included_eV": -0.09}}, {"line": "C 1s", "atom": "C3", "which_is": "C in EtSH, bonded to 3 H and C", "atoms_like_it_with_itself": 1, "bond_lengths_ang": {"H": [1.09, 1.09, 1.09], "C": [1.51]}, "height_over_the_clean_face's_outermost_heavy_atom_ang": 3.5, "doubt": "With a hole in every cell the work function is under 2 eV, so the species probably draws too many electrons. In one such test, putting the holes twice as far apart cut those by 30%, and the line by 0.11 eV.", "binding_energy_eV": {"r²SCAN": 285.17, "RPBE": 285.18, "PBEsol": 285.1}, "shifts": [{"from": "free EtSH's C bonded to 3 H and C", "eV": {"r²SCAN": -1.02, "RPBE": -1.14, "PBEsol": -1.09}, "initial-state_part_in_r²SCAN_eV": 0.84, "final-state_part_in_r²SCAN_eV": -1.86}], "in_r²SCAN": {"bader_charge_without_and_with_the_hole_e": [0.03, -1.11], "species'_gain_of_bader_electrons_with_the_hole": 0.35, "correction_for_the_hole's_images_already_included_eV": -0.16}}, {"line": "Ni 2p3/2", "atom": "Ni4", "which_is": "surface Ni bonded to 4 Si, and to S of the species", "atoms_like_it_with_itself": 1, "bond_lengths_ang": {"Si": [2.26, 2.26, 2.34, 2.36], "species S": [2.25]}, "height_over_the_clean_face's_outermost_heavy_atom_ang": 0.2, "binding_energy_eV": {"r²SCAN": 853.08, "RPBE": 853.05, "PBEsol": 853.05}, "shifts": [{"from": "the substrate's own line", "eV": {"r²SCAN": -0.66, "RPBE": -0.63, "PBEsol": -0.62}, "initial-state_part_in_r²SCAN_eV": -0.62, "final-state_part_in_r²SCAN_eV": -0.04}], "in_r²SCAN": {"bader_charge_without_and_with_the_hole_e": [-0.35, 0.01], "correction_for_the_hole's_images_already_included_eV": 0.0}}], "agreement_of_the_functionals": {"shifts_whose_sign_they_agree_on": 4, "shifts_whose_sign_they_disagree_on": 0, "their_mean_span": "0.12 eV, or 13% of the shifts' mean size"}, "clean_face's_top_atoms'_binding_energies_in_r²SCAN_eV": ["Ni bonded to 4 Si, 0.0 Å deep: 852.90", "Ni bonded to 5 Si, 0.1 Å deep: 852.82", "Ni bonded to 6 Si, 1.4 Å deep: 853.49", "Ni bonded to 6 Si, 2.0 Å deep: 853.55"], "structure": {"about": "In Å, with z along the outward normal. The atoms with lines are numbered, and the rest of the species and the slab's nearest atoms follow.", "cell_ang": [[10.179, 0.0, 0.0], [0.0, 11.095, 0.0], [0.0, 0.0, 22.0]], "atoms": ["S1 0.00 0.00 0.00", "C2 1.40 0.04 1.19", "C3 2.10 1.37 1.28", "Ni4 0.64 0.73 -2.03", "H 2.93 1.31 1.98", "H 2.49 1.67 0.30", "H 1.42 2.15 1.62", "H 2.07 -0.75 0.82", "H 0.99 -0.29 2.15", "H -0.68 1.03 0.54", "Si 1.58 1.62 -3.89", "Si 2.33 -0.73 -2.34", "Si -0.77 -0.16 -3.67", "Si -0.10 2.96 -2.31", "Ni -1.87 1.42 -2.37", "Ni 3.24 1.40 -2.37", "Ni 0.76 -1.86 -3.66", "Si 2.51 3.96 -2.27", "Ni 0.70 0.22 -5.51"]}, "run_times": ["the ground state of a slab in VASP, in PBEsol and then RPBE and then r²SCAN (89 atoms): 1,714 s on 16 vCPUs (AMD EPYC).", "a core hole of a slab in VASP, in PBEsol and then RPBE and then r²SCAN, 4 runs (89 atoms): 1,201 to 2,141 s each on 16 vCPUs (AMD EPYC)."]}